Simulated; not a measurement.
{"series": "the step H in the O vacancy → the vacancy + H on a nearby anion, in a cell of charge +1, at the O vacancy of amorphous La₂O₃ in a stack of amorphous La₂O₃ on amorphous SiO₂, by its depth at interface 1, amorphous La₂O₃ under amorphous SiO₂", "what_changes": "its depth, and with it the local bonds and strain, which differ from site to site", "about": "These values are gathered from the members' own records, and the series may have further members that aren't given here. A pair of members is compared in the methods that have both. The methods disagree on it if two put it in opposite orders, each by more than any stated margin, and it's otherwise too close to tell if one is within that margin. Signs are counted likewise. A percentage is null where the mean size is within the margin. Agreement between methods doesn't show that they're right.", "quantities": [{"quantity": "the barrier from the start, in eV", "methods_and_checks": ["Plane-wave PAW DFT, with waves that fade out about a cutoff of 510 eV and end at 561, the one k-point (¼, ¼, ¼) and 0.01 eV of Gaussian smearing. A learned potential proposed each route, and r²SCAN and HSE06 each relaxed its ends and its elastic band, unless a member's note says otherwise. The other hybrids are single points on HSE06's path, and the other functionals on r²SCAN's. Each member has its own lowest route, so the partner atoms can differ, as well as what the series changes. A route has a start and an end. Each is this route's own local minimum, with the reactants or the products side by side, and their lowest form can lie well under it. Against 10 measured activation energies of H₂'s reaction with dangling bonds and of the H's loss, with zero-point terms, HSE06 was 0.35 eV off on average (16% of their size). That missed our marks, but beat predicting no change between like cases. The others' mean misses were: HISS 0.36 eV (17%), r²SCAN 0.39 eV (18%). At the Si and Ge of a channel, its barriers counted from H₂ in the gas were on average 0.33 eV too low (21%), and its energies to free an H atom 0.48 eV too high (18%). Some of the measured barriers count from H₂ dissolved in the oxide, which could move that first error by 0.1 eV (6%) either way. Those are all in Si, SiGe, SiC or SiO₂, and no other material's, passivant's or step's energy was checked."], "members": [{"member": "at a depth of 1.8 Å (O45, which was bonded to four La)", "note": "The two paths differ in whether La24–O62 changes, so some of the functionals' spread may come from that.", "HSE06": 2.49, "HISS": 2.65, "r²SCAN": 2.47}, {"member": "at a depth of 2.4 Å (O62, which was bonded to four La)", "note": "In HSE06 and r²SCAN an atom over 5 Å away moves by over 0.4 Å between the ends, so the energies may include a change in the stack itself. The two paths differ in whether La17–O142 and La20–O73 change, so some of the functionals' spread may come from that.", "HSE06": 2.54, "HISS": 2.71, "r²SCAN": 2.38}, {"member": "at a depth of 3.1 Å (O126, which was bonded to four La)", "note": "The two paths differ in whether La31–O89 changes, so some of the functionals' spread may come from that.", "HSE06": 2.78, "HISS": 2.97, "r²SCAN": 2.64}, {"member": "at a depth of 6.1 Å (O158, which was bonded to four La)", "note": "In HSE06 an atom over 5 Å away moves by over 0.4 Å between the ends, so the energies may include a change in the stack itself. The two paths differ in whether La19–O168, La10–O195, La17–O142, La19–O177 and La20–O73 change, so some of the functionals' spread may come from that.", "HSE06": 2.32, "HISS": 2.53, "r²SCAN": 2.31}], "agreement": {"margin": 0.05, "all methods": {"on_each_member's_sign": {"agree": 4, "disagree": 0}, "on_each_pair's_order": {"agree": 5, "disagree": 1}}, "HISS against HSE06": {"on_each_member's_sign": {"agree": 4, "disagree": 0}, "on_each_pair's_order": {"agree": 5, "disagree": 0, "too_close_to_tell": 1}, "mean_difference": 0.182, "mean_absolute_difference_as_percent_of_the_mean_size": 7.2, "mean_absolute_difference_in_changes_between_members_as_percent_of_their_mean_size": 11.9}, "r²SCAN against HSE06": {"on_each_member's_sign": {"agree": 4, "disagree": 0}, "on_each_pair's_order": {"agree": 5, "disagree": 0, "too_close_to_tell": 1}, "mean_difference": -0.0825, "mean_absolute_difference_as_percent_of_the_mean_size": 3.3, "mean_absolute_difference_in_changes_between_members_as_percent_of_their_mean_size": 39.9}}}, {"quantity": "the reverse barrier, in eV", "methods_and_checks": ["Plane-wave PAW DFT, with waves that fade out about a cutoff of 510 eV and end at 561, the one k-point (¼, ¼, ¼) and 0.01 eV of Gaussian smearing. A learned potential proposed each route, and r²SCAN and HSE06 each relaxed its ends and its elastic band, unless a member's note says otherwise. The other hybrids are single points on HSE06's path, and the other functionals on r²SCAN's. Each member has its own lowest route, so the partner atoms can differ, as well as what the series changes. A route has a start and an end. Each is this route's own local minimum, with the reactants or the products side by side, and their lowest form can lie well under it. Against 10 measured activation energies of H₂'s reaction with dangling bonds and of the H's loss, with zero-point terms, HSE06 was 0.35 eV off on average (16% of their size). That missed our marks, but beat predicting no change between like cases. The others' mean misses were: HISS 0.36 eV (17%), r²SCAN 0.39 eV (18%). At the Si and Ge of a channel, its barriers counted from H₂ in the gas were on average 0.33 eV too low (21%), and its energies to free an H atom 0.48 eV too high (18%). Some of the measured barriers count from H₂ dissolved in the oxide, which could move that first error by 0.1 eV (6%) either way. Those are all in Si, SiGe, SiC or SiO₂, and no other material's, passivant's or step's energy was checked."], "members": [{"member": "at a depth of 1.8 Å (O45, which was bonded to four La)", "note": "The two paths differ in whether La24–O62 changes, so some of the functionals' spread may come from that.", "HSE06": 0.42, "HISS": 0.52, "r²SCAN": 0.3}, {"member": "at a depth of 2.4 Å (O62, which was bonded to four La)", "note": "In HSE06 and r²SCAN an atom over 5 Å away moves by over 0.4 Å between the ends, so the energies may include a change in the stack itself. The two paths differ in whether La17–O142 and La20–O73 change, so some of the functionals' spread may come from that.", "HSE06": 0.86, "HISS": 1.03, "r²SCAN": 0.64}, {"member": "at a depth of 3.1 Å (O126, which was bonded to four La)", "note": "The two paths differ in whether La31–O89 changes, so some of the functionals' spread may come from that.", "HSE06": 0.19, "HISS": 0.28, "r²SCAN": 0.15}, {"member": "at a depth of 6.1 Å (O158, which was bonded to four La)", "note": "In HSE06 an atom over 5 Å away moves by over 0.4 Å between the ends, so the energies may include a change in the stack itself. The two paths differ in whether La19–O168, La10–O195, La17–O142, La19–O177 and La20–O73 change, so some of the functionals' spread may come from that.", "HSE06": 0.71, "HISS": 0.88, "r²SCAN": 0.53}], "agreement": {"margin": 0.05, "all methods": {"on_each_member's_sign": {"agree": 4, "disagree": 0}, "on_each_pair's_order": {"agree": 6, "disagree": 0}}, "HISS against HSE06": {"on_each_member's_sign": {"agree": 4, "disagree": 0}, "on_each_pair's_order": {"agree": 6, "disagree": 0}, "mean_difference": 0.133, "mean_absolute_difference_as_percent_of_the_mean_size": 24.3, "mean_absolute_difference_in_changes_between_members_as_percent_of_their_mean_size": 13.5}, "r²SCAN against HSE06": {"on_each_member's_sign": {"agree": 4, "disagree": 0}, "on_each_pair's_order": {"agree": 6, "disagree": 0}, "mean_difference": -0.14, "mean_absolute_difference_as_percent_of_the_mean_size": 25.7, "mean_absolute_difference_in_changes_between_members_as_percent_of_their_mean_size": 26.1}}}, {"quantity": "the reaction energy, in eV", "methods_and_checks": ["Plane-wave PAW DFT, with waves that fade out about a cutoff of 510 eV and end at 561, the one k-point (¼, ¼, ¼) and 0.01 eV of Gaussian smearing. A learned potential proposed each route, and r²SCAN and HSE06 each relaxed its ends and its elastic band, unless a member's note says otherwise. The other hybrids are single points on HSE06's path, and the other functionals on r²SCAN's. Each member has its own lowest route, so the partner atoms can differ, as well as what the series changes. A route has a start and an end. Each is this route's own local minimum, with the reactants or the products side by side, and their lowest form can lie well under it. Against 10 measured activation energies of H₂'s reaction with dangling bonds and of the H's loss, with zero-point terms, HSE06 was 0.35 eV off on average (16% of their size). That missed our marks, but beat predicting no change between like cases. The others' mean misses were: HISS 0.36 eV (17%), r²SCAN 0.39 eV (18%). At the Si and Ge of a channel, its barriers counted from H₂ in the gas were on average 0.33 eV too low (21%), and its energies to free an H atom 0.48 eV too high (18%). Some of the measured barriers count from H₂ dissolved in the oxide, which could move that first error by 0.1 eV (6%) either way. Those are all in Si, SiGe, SiC or SiO₂, and no other material's, passivant's or step's energy was checked."], "members": [{"member": "at a depth of 1.8 Å (O45, which was bonded to four La)", "note": "The two paths differ in whether La24–O62 changes, so some of the functionals' spread may come from that.", "HSE06": 2.07, "HISS": 2.14, "r²SCAN": 2.17}, {"member": "at a depth of 2.4 Å (O62, which was bonded to four La)", "note": "In HSE06 and r²SCAN an atom over 5 Å away moves by over 0.4 Å between the ends, so the energies may include a change in the stack itself. The two paths differ in whether La17–O142 and La20–O73 change, so some of the functionals' spread may come from that.", "HSE06": 1.69, "HISS": 1.68, "r²SCAN": 1.74}, {"member": "at a depth of 3.1 Å (O126, which was bonded to four La)", "note": "The two paths differ in whether La31–O89 changes, so some of the functionals' spread may come from that.", "HSE06": 2.59, "HISS": 2.69, "r²SCAN": 2.49}, {"member": "at a depth of 6.1 Å (O158, which was bonded to four La)", "note": "In HSE06 an atom over 5 Å away moves by over 0.4 Å between the ends, so the energies may include a change in the stack itself. The two paths differ in whether La19–O168, La10–O195, La17–O142, La19–O177 and La20–O73 change, so some of the functionals' spread may come from that.", "HSE06": 1.61, "HISS": 1.66, "r²SCAN": 1.78}], "agreement": {"margin": 0.05, "all methods": {"on_each_member's_sign": {"agree": 4, "disagree": 0}, "on_each_pair's_order": {"agree": 5, "disagree": 0, "too_close_to_tell": 1}}, "HISS against HSE06": {"on_each_member's_sign": {"agree": 4, "disagree": 0}, "on_each_pair's_order": {"agree": 5, "disagree": 0, "too_close_to_tell": 1}, "mean_difference": 0.0525, "mean_absolute_difference_as_percent_of_the_mean_size": 2.9, "mean_absolute_difference_in_changes_between_members_as_percent_of_their_mean_size": 10.5}, "r²SCAN against HSE06": {"on_each_member's_sign": {"agree": 4, "disagree": 0}, "on_each_pair's_order": {"agree": 5, "disagree": 0, "too_close_to_tell": 1}, "mean_difference": 0.055, "mean_absolute_difference_as_percent_of_the_mean_size": 5.3, "mean_absolute_difference_in_changes_between_members_as_percent_of_their_mean_size": 25.9}}}]}